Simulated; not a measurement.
{"formula": "MgSnN2", "space_group": "I-42d", "property": "point defect", "of": {"defect": "Li on Mg's site"}, "method": {"name": "DD-RSH-CAM supercell at one k-point, with the atoms held where r²SCAN left them after a search in PBEsol, and corrected for its size", "program": "VASP 6.6.1, with our DFT code for the band gap and the permittivities, and pydefect 0.10.1 for the correction", "known_error": "Four deep acceptors' levels were 0.4 to 1.2 eV deeper than measured."}, "notes": ["Charges from +3 to −1 were calculated, in a supercell of 64 atoms whose images lie 9.7 Å apart. There, at one mean-value k-point, away from Γ, VASP relaxed 17 defect structures with PBEsol, and then, with r²SCAN, the best at each charge that the defect held. A relaxation stops, often at its first step in the second functional, once it is predicted to gain under 4 meV more in the first or 8 meV in the second, and that gain is counted. One that runs out of steps may have up to 50 meV left. The size correction (after Kumagai and Oba) uses a static permittivity of 9.3 to 10.2 by axis.", "VASP then ran DD-RSH-CAM on four of the defect's structures and on the perfect cell, with the atoms held. Those are the states that were stable in r²SCAN or might become so, and the hybrid hasn't tested any other charge. The valence-band top is the perfect cell's highest level, moved by r²SCAN's step from its k-point to the true top, and the gap of 2.6 eV is DD-RSH-CAM's by our DFT code. These values leave out spin–orbit coupling, which hardly changes the ground state's gap. DD-RSH-CAM's share of exact exchange falls from 100% at short range to 18% at long range, which is the inverse of the crystal's electronic permittivity, and is half way between at 0.4 Å.", "Only the nearest neighbours are listed, so longer bonds may be left out.", "The remaining notes are on the crystal's structure and ground state.", "The gap in r²SCAN is typically 20 to 30% too narrow, by our tests."], "caution": "Some of these results are doubtful; see the notes after them.", "structure": {"cell": {"a": 4.83, "c": 9.564}, "sites": [["Mg", "4a", 0, 0, 0], ["Sn", "4b", 0, 0, 0.5], ["N", "8d", 0.254, 0.25, 0.125]], "relaxed_in": "r²SCAN", "starting_structure": "a calculated one from the Open Quantum Materials Database"}, "values": {"host_band_gap_eV": 2.57, "stable_charges": null, "transition_levels": [{"charges": "+2/0", "above_valence_band_eV": null, "below_conduction_band_eV": null}, {"charges": "0/-1", "above_valence_band_eV": 1.29, "below_conduction_band_eV": 1.29}]}, "ground_state": {"method": "r²SCAN", "program": "our DFT code", "energy_above_hull_meV_per_atom": 21, "magnetic_order": "none"}, "notes_on_the_results": {"notes": ["The study in r²SCAN has these doubts. The closed shell at a charge of +1 came out unstable beside a stable open one, from whose structure it wasn't started. So a lower form or spin of it may have been missed, and its energy and levels aren't settled. The hybrid ran only on its structures, so a level beside a charge of +1 isn't settled here either.", "As the Fermi level rises through the gap, the defect's charge seems to go from +2 to 0, then −1. (+2/0) isn't settled, and came out 0.52 eV above the valence-band top and 2.05 eV below the conduction-band bottom. It takes more than one electron at once (negative U), and there the charge +1 lies 1.27 eV higher. (0/−1) lies 1.29 eV above the valence-band top and 1.29 eV below the conduction-band bottom.", "Counting from the valence-band top, the study from r²SCAN's energies, in HSE06's gap of 2.2 eV, has (+2/0) unsettled at 0.11 eV; (0/−1) at 0.82 eV. That puts (0/−1) 1.35 eV below HSE06's conduction-band bottom. That study's energy at a charge of 0 isn't plain r²SCAN's, whose self-interaction tends to spread a carrier. The trapped hole's energy is taken from its orbital, as calculated in the same structure without that carrier. Not all of that study's levels are settled.", "At a charge of −1, it has 4 N at 2.09 to 2.13 Å, where Mg had 4 N at 2.10 Å. At a charge of 0, with one unpaired electron and 70% of the atoms' spin on one N, it has 3 N at 2.05 Å, where Mg had 4 N at 2.10 Å (of which 1 N is now 2.49 Å away). At a charge of +2, with one unpaired electron and 85% of the atoms' spin on two N, it has 4 N at 1.95 to 2.11 Å, where Mg had 4 N at 2.10 Å, and lies 0.4 Å off the site, and 2 N atoms have moved 1.0 to 1.1 Å off their sites, and two N have formed a bond of 1.37 Å.", "At a charge of +2, DD-RSH-CAM leaves a force of 1.2 eV/Å, net of any in the perfect cell, on an atom, so that state might gain up to some tenths of an eV by relaxing. With self-interaction taken out, the study in r²SCAN traps a hole 0.82 eV from the valence-band top, at a charge of 0. Methods can differ by half an eV or more on such a carrier, even on one structure.", "The remaining notes are on the crystal's structure and ground state.", "The crystal lies 21 meV per atom above another structure of this formula, one from the Materials Project in space group Pna2_1."]}, "run_times": {"this_property": ["Our DFT code, r²SCAN DFPT permittivity and Born charges with their ground state (8 atoms, 200 k-points, further k-points of its own for the field's response): 23 s on 16 vCPUs (AMD EPYC).", "Our DFT code, RPA@r²SCAN dielectric matrix at one q-point with its ground state (8 atoms, 9 k-points, 1,001 empty bands, 150 eV screening cutoff): 16 s on 16 vCPUs (AMD EPYC).", "Our DFT code, DD-RSH-CAM single point (8 atoms, 147 k-points): 13 min on 16 vCPUs (AMD EPYC).", "Our DFT code, HSE06 single point (8 atoms, 147 k-points): 7.6 min on 16 vCPUs (AMD EPYC).", "Our DFT code, r²SCAN single point with band energies (8 atoms, 6×6×6 k-mesh, bands at 4 k-points): 8 s on 4 vCPUs (AMD EPYC).", "Our DFT code, r²SCAN DFPT Γ-point phonons, permittivity and Born charges with their ground state (8 atoms, 200 k-points, further k-points of its own for the field's response): 28 s on 16 vCPUs (AMD EPYC).", "pydefect, finite-size charge corrections, 25 runs: 1 to 3 s each on 4 vCPUs, summing to 50 s.", "Its runs, timed or not, include those on the perfect crystal, and the semilocal search for the defect's structures."]}}